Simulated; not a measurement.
{"formula": "La2CrVS6", "space_group": "P2_1/c", "property": "band gap and magnetic moments under pressure", "method": {"name": "r²SCAN, from cells of slightly less and more volume with the shape and atoms relaxed, at 0 K", "program": "dft", "known_error": "In our tests of r²SCAN on nine mostly stiff crystals without moments, the gap's dE/d ln V was on average 1.0 eV from the measured one and its dE/dP 7 meV per GPa, though a soft crystal's error per GPa can be many times that, and those tests say nothing of a magnet's slopes."}, "notes": ["The remaining notes are on the crystal's structure and ground state.", "r²SCAN can choose the wrong magnetic order, or give one to a crystal that really has none."], "caution": "The crystal's structure or ground state is in some doubt; see the notes after the results.", "values": {"gap_slope_with_pressure_meV_per_GPa": -13.4, "gap_slope_with_log_volume_eV": 1.15, "least_direct_gap_slope_with_log_volume_eV": 1.15, "log_moment_slope_with_log_volume": 0.33, "hydrostatic_bulk_modulus_GPa": 85.6}, "structure": {"cell": {"a": 6.391, "b": 6.988, "c": 11.242, "beta": 124.45}, "sites": [["La", "4e", 0.215, 0.0914, 0.7491], ["Cr", "2a", 0, 0, 0], ["V", "2d", 0.5, 0, 0.5], ["S", "4e", 0.1366, 0.1954, 0.4518], ["S", "4e", 0.2687, 0.6909, 0.4545], ["S", "4e", 0.3478, 0.0171, 0.2497]], "relaxed_in": "r²SCAN", "starting_structure": "a calculated one from the Alexandria database"}, "ground_state": {"method": "r²SCAN", "program": "dft", "energy_above_hull_meV_per_atom": 19, "band_gap_eV": 0.41, "magnetic_order": "ferromagnetic"}, "notes_on_the_results": {"notes": ["With 2% less and more volume (steps of 0.02 in ln V), and the shape and atoms relaxed, in the same magnetic order, the pressure changes by +1.78 and −1.64 GPa, which is a bulk modulus of 85.6 GPa. Each 1% of volume changes a by 0.48%, b by 0.25% and c by 0.35%, and the angles too.", "The r²SCAN gap changes by −23 meV when squeezed and by +23 meV when stretched, so dE/d ln V is 1.15 eV and dE/dP is −13.4 meV per GPa.", "The gap stays direct, so the least direct gap has nearly the same slope.", "The integral of the spin density's size, which is 0.57 μB per atom, changes by −0.65% when squeezed and by +0.68% when stretched, so d ln m/d ln V is 0.33. The net moment doesn't change.", "The remaining notes are on the crystal's structure and ground state.", "Without a U, the gap in r²SCAN of a compound with moments on an open d shell can be several times too narrow."]}, "run_times": {"this_property": ["r²SCAN relaxation in a fixed cell, 7 runs (20 atoms, 96 k-points, spin-polarised): from 29 s (1 step) to 97 s (4 steps) on 16 vCPUs (AMD EPYC), summing to 6.5 min.", "r²SCAN single point with band energies, 3 runs (20 atoms, 96 k-points, spin-polarised): from 35 s to 51 s (both of those: bands at 57 k-points) on 16 vCPUs (AMD EPYC), summing to 2.0 min.", "Together these used 2.3 vCPU-hours."]}}